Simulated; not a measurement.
{"formula": "VCo2Pt6", "space_group": "Fmmm", "property": "relaxed structure and formation energy", "method": {"name": "r²SCAN", "program": "our DFT code", "known_error": "On magnetic metals in our tests, it missed measured formation enthalpies by 0.08 eV per atom and volumes by 2% on average. Its competing phases and elements may have used any of our builds. Put on one zero, their energies agreed within 0.13 meV per atom in nine of ten, but about one magnetic run in fifty ended in another state."}, "notes": ["A learned potential took the relaxation's first steps, and DFT finished it. No distortion of lower symmetry was looked for, except any that an order of spins or orbitals brings, so the crystal may be unstable against one.", "The values with spin–orbit coupling rest on a further run, with no atom moved and the spins started along c. All the others leave it out. In our tests on six compounds, our DFT code and VASP differed by 0.01 eV per atom on average in the coupling's effect on the formation energy.", "The hull is built from a list of measured and predicted phases of these elements, in the same method. Most of those were relaxed by a learned potential and then loosely by DFT, which in a few left the potential's cell as it was.", "In our tests the cohesive energies of 22 transition metals missed by 0.4 eV per atom on average, and a compound carries its elements' errors in proportion.", "The states at the Fermi level are averaged over about 0.1 eV.", "A label such as Pt1 counts that element's sites, in the structure's order.", "The formation energy is relative to bcc V, ferromagnetic fcc Co (lower in r²SCAN than its usual form) and fcc Pt.", "Our list of phases has no other structure of this formula, so none was compared.", "r²SCAN puts the magnetic metals Cr, Fe and Co too low in energy beside many of their compounds, so one that has been made can seem unstable, most of all where that element is among its competing phases. In our tests, the formation energies of CoSb, Co₂P, Zr₂Co, HfCo₂, FeGe, FeSi and Cr₃Si lay about 0.1 to 0.2 eV per atom above measured ones, but those of Pt's alloys with Cr or Fe (CrPt₃, FePt, FePt₃ and Fe₃Pt) lay about as far below.", "r²SCAN can give a metal moments that are too large, or that the real one lacks, and can choose the wrong order."], "structure": {"cell": {"a": 3.848, "b": 11.467, "c": 11.554}, "sites": [["V", "4a", 0, 0, 0], ["Co", "8i", 0, 0, 0.3346], ["Pt", "8h", 0, 0.3441, 0], ["Pt", "16m", 0, 0.1565, 0.1666]], "relaxed_in": "r²SCAN", "before_relaxation": {"source": "a guess, made by putting other elements into another crystal's structure, and relaxing or resizing it with learned potentials", "space_group": "Fmmm", "cell": {"a": 3.861, "b": 11.474, "c": 11.573}, "sites": [["V", "4a", 0, 0, 0], ["Co", "8i", 0, 0, 0.3317], ["Pt", "8h", 0, 0.3449, 0], ["Pt", "16m", 0, 0.157, 0.1663]]}}, "values": {"formation_energy_eV_per_atom": -0.339, "energy_above_hull_meV_per_atom": 0, "cohesive_energy_eV_per_atom": 5.7, "band_gap_eV": 0.0, "states_at_fermi_level_per_eV_per_atom": 0.61, "unenhanced_sommerfeld_coefficient_mJ_per_K2_per_mol_of_atoms": 1.43, "density_g_per_cm3": 17.45, "volume_Å3_per_atom": 14.16, "magnetic_order": "ferrimagnetic", "kind_of_order_is_decided_in_this_method": true, "net_moment_μB_per_formula_unit": 3.86, "formation_energy_with_spin_orbit_eV_per_atom": -0.322, "band_gap_with_spin_orbit_eV": 0.0, "states_at_fermi_level_with_spin_orbit_per_eV_per_atom": 0.61, "dimensions_of_bonding": 3, "is_polar": false, "nearest_neighbours_Å": {"Co–Pt": 2.62, "V–Pt": 2.63}, "neighbours": {"V": "8 Pt at 2.63 Å and 4 Co at 2.71 Å [cuboctahedron]", "Co": "8 Pt (2 at 2.62, 4 at 2.63 and 2 at 2.64 Å), 2 V at 2.71 Å and 2 Co at 2.74 Å [cuboctahedron]", "Pt1": "2 Co at 2.62 Å, 2 V at 2.63 Å and 8 Pt (4 at 2.72 and 4 at 2.89 Å) [cuboctahedron]", "Pt2": "3 Co (2 at 2.63 and 1 at 2.64 Å), 1 V at 2.63 Å and 8 Pt (4 at 2.72, 3 at 2.88 and 1 at 2.89 Å) [cuboctahedron]"}, "shortest_distances_of_other_pairs_Å": {"V–V": 3.85}, "lowest_mixture_of_other_formulas": [{"formula": "CoPt2", "space_group": "I4/mmm", "share_of_atoms": 0.467, "formation_energy_eV_per_atom": -0.152, "structure_is_from": "Alexandria"}, {"formula": "VPt3", "space_group": "Pm-3m", "share_of_atoms": 0.444, "formation_energy_eV_per_atom": -0.524, "structure_is_from": "the Materials Project"}, {"formula": "Co3Pt", "space_group": "P6_3/mmc", "share_of_atoms": 0.089, "formation_energy_eV_per_atom": -0.117, "structure_is_from": "the Materials Project"}], "energy_above_that_mixture_meV_per_atom": -25}, "notes_on_the_results": {"notes": ["The relaxed crystal is itself among the listed phases, one built by analogy with a form of Co₂NiPt₆."]}, "run_times": {"relaxation_and_ground_state": ["The learned potential PET-OMat, first guess at the structure, which DFT may not use (9 atoms): 13 s on 4 vCPUs (AMD EPYC).", "Our DFT code, r²SCAN single point (9 atoms, 81 k-points, spin-polarised): 34 s on 4 vCPUs (AMD EPYC).", "Our DFT code, r²SCAN relaxation, 2 runs (9 atoms, spin-polarised): 19 s (375 k-points, 5 steps) and 21 s (648 k-points, 4 steps) on 16 vCPUs (AMD EPYC).", "Our DFT code, r²SCAN single point, 5 runs (9 atoms, light settings): from 19 s (375 k-points) to 71 s (375 k-points, spin-polarised) on 4 vCPUs (AMD EPYC), summing to 3.0 min.", "Our DFT code, r²SCAN single point, 9 runs (spin-polarised): from 14 s (9 atoms, 648 k-points) to 41 s (18 atoms, 180 k-points, light settings) on 16 vCPUs (AMD EPYC), summing to 3.2 min.", "Our DFT code, r²SCAN single point with band energies (9 atoms, 648 k-points, bands at 259 k-points, spin-polarised): 27 s on 16 vCPUs (AMD EPYC).", "Our DFT code, r²SCAN single point with density of states (9 atoms, 192 k-points, 1,536-point k-mesh for the density of states, spin-polarised): 20 s on 16 vCPUs (AMD EPYC).", "Our DFT code, r²SCAN+SOC single point with density of states (9 atoms, 192 k-points, 1,536-point k-mesh for the density of states): 53 s on 16 vCPUs (AMD EPYC).", "Together these used 1.7 vCPU-hours."]}}